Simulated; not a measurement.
{"formula": "Ca0.75Y0.25Mo6S8", "space_group": "R-3", "property": "random alloy", "of": {"alloy": "Ca1-xYxMo6S8", "x": 0.25}, "method": {"name": "r²SCAN on a special quasirandom cell of 120 atoms, at 0 K and without the entropy of mixing", "program": "The DFT code, and icet 4.0 for the arrangement", "known_error": "We have no test on such alloys, and in our tests on eight alloys of two metals, the mixing energy missed the measured or fitted one by 17 meV per atom on average, and by 48 in Cu–Au."}, "notes": ["In our tests two codes' mixing energies differed by up to 1.3 meV per atom, which here would be 0.10 eV in the interaction parameter.", "Neither end member was found to have moments, and the cell was calculated without spin.", "The cell holds only 2 Y atoms, so it is a rough stand-in for a random alloy.", "The distances are means over each shared site's 8 nearest atoms."], "values": {"mixing_energy_meV_per_atom": -0.3, "interaction_parameter_eV_per_shared_site": -0.025, "formation_energy_eV_per_atom": -1.039, "density_g_per_cm3": 5.25, "volume_Å3_per_atom": 18.64, "volume_above_vegards_law_percent": 0.4, "mean_nearest_neighbour_distances_Å": {"Ca–S": 3.01, "Y–S": 2.95}}, "structure": {"cell": {"a": 9.236, "c": 11.354}, "sites": [[{"Ca": 0.75, "Y": 0.25}, "3a", 0, 0, 0], ["Mo", "18f", 0.0163, 0.173, 0.4027], ["S", "6c", 0, 0, 0.2394], ["S", "18f", 0.0053, 0.3785, 0.2517]], "relaxed_in": "r²SCAN", "starting_structure": "one between the relaxed CaMo6S8 and YMo6S8, both begun in the structure of CaMo6S8, which is a calculated one from the Materials Project"}, "ground_state": {"method": "r²SCAN", "program": "dft", "energy_above_hull_meV_per_atom": 0}, "notes_on_the_results": {"notes": ["The mixing energy takes the end members on the cell's own k-points, and would be −0.2 meV per atom with them on their usual meshes. In our tests on small cells of metals, the k-points left errors of up to 4 meV per atom in the mixing energy.", "The structure is the supercell's average, in CaMo6S8's symmetry, and the atoms lie up to 0.22 Å from its sites. A learned potential took the relaxation's first steps, and DFT finished it.", "The formation energy is relative to fcc Ca, hcp Y (ferromagnetic in r²SCAN, unlike the real metal; the moments lower that metal by about 40 meV per Y atom), bcc Mo and orthorhombic S₈."]}, "run_times": {"this_property": ["r²SCAN single point, 3 runs (15 atoms): from 9 s (32 k-points, spin-polarised) to 12 s (128 k-points, light settings) on 4 vCPUs (AMD EPYC), summing to 31 s.", "r²SCAN single point, 9 runs: from 6 s (15 atoms, 324 k-points) to 17 s (15 atoms, 112 k-points, spin-polarised, light settings) on 16 vCPUs (AMD EPYC), summing to 89 s.", "r²SCAN relaxation, 2 runs (15 atoms, 128 k-points, spin-polarised, 6 steps): 21 to 32 s each on 16 vCPUs (AMD EPYC).", "r²SCAN single point with band energies (15 atoms, 196 k-points, bands at 136 k-points): 12 s on 16 vCPUs (AMD EPYC).", "The learned potential PET-MAD, first guess at the structure, which DFT may not use (15 atoms): 18 s on 4 vCPUs (AMD EPYC).", "r²SCAN single point, 2 runs (15 atoms): 9 s (128 k-points, light settings) and 11 s (32 k-points, spin-polarised) on 4 vCPUs (AMD EPYC).", "r²SCAN single point, 6 runs: from 7 s (15 atoms, 128 k-points, spin-polarised, light settings) to 7.3 min (120 atoms, 48 k-points) on 16 vCPUs (AMD EPYC), summing to 9.0 min.", "r²SCAN relaxation, 2 runs: 8 s (15 atoms, 128 k-points, 5 steps) and 8.8 min (120 atoms, 3×3×3 k-mesh, 6 steps) on 16 vCPUs (AMD EPYC).", "r²SCAN single point with band energies (15 atoms, 196 k-points, bands at 148 k-points): 14 s on 16 vCPUs (AMD EPYC).", "The learned potential PET-MAD, relaxations of the shaken end members, with the choice of their supercell (120 atoms): 48 s on 4 vCPUs (Intel Xeon).", "icet and the learned potential PET-MAD, search for a special quasirandom structure, and its relaxation to start DFT from (120 atoms): 49 s on 4 vCPUs (Intel Xeon).", "r²SCAN relaxation, unconverged (120 atoms, 3×3×3 k-mesh, 6 steps): 10 min on 16 vCPUs (AMD EPYC).", "Together these used 8.4 vCPU-hours.", "Its runs, timed or not, include those on its pure end members."]}}